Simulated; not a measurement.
{"formula": "C16H13ClO2", "space_group": "P2_1", "property": "relaxed structure and formation energy", "method": {"name": "r²SCAN+rVV10", "program": "dft", "known_error": "On molecular and organic crystals with hydrogen in our tests, none with a Hubbard U, it put 14 formation energies 0.1 eV per atom below their measured enthalpies, and made volumes 5% too small, on average. Its competing phases and elements may have used any of our builds. Put on one zero, their energies agreed within 0.13 meV per atom in nine of ten, but about one magnetic run in fifty ended in another state."}, "notes": ["The hull is built from a list of measured and predicted phases of these elements, in the same method. Most of those were relaxed by a learned potential and then loosely by DFT, which in a few left the potential's cell as it was.", "The formation energy leaves out zero-point energy, which matters with so much hydrogen.", "The cohesive energy is relative to free atoms, and not to free molecules.", "An organic compound can lie far above the hull and still keep, since its bonds change only over high barriers.", "The groups are judged by their atoms' distances, and leave out bonds to metals.", "A label such as C1 counts that element's sites, in the structure's order.", "The formation energy is relative to graphite, H₂ molecules, O₂ molecules and Cl₂ molecules.", "Our list of phases has no other structure of this formula, so none was compared.", "In a crystal of molecules, the gap in r²SCAN+rVV10 was typically 35 to 45% narrower than by G₀W₀ in our tests."], "values": {"formation_energy_eV_per_atom": -0.113, "energy_above_hull_meV_per_atom": 221, "cohesive_energy_eV_per_atom": 5.14, "band_gap_eV": 2.16, "gap_is_direct": false, "least_direct_gap_eV": 2.44, "density_g_per_cm3": 1.47, "volume_Å3_per_atom": 9.61, "magnetic_order": "none", "covalent_groups_of_non_metals_per_formula_unit": {"C16H13ClO2": 1}, "dimensions_of_bonding": 0, "is_polar": true, "nearest_neighbours_Å": {"C–H": 1.08, "C–O": 1.23, "C–C": 1.34, "C–Cl": 1.74}, "neighbours": {"C1, C2, C3, C8, C9, C10, C13, C14, C15 and C16": "1 H at 1.08 to 1.09 Å and 2 C at 1.34 to 1.47 Å (C–C–C 118 to 126°)", "C4 and C11": "3 C at 1.40 to 1.47 Å", "C5": "3 H at 1.09 Å and 1 O at 1.43 Å", "C6 and C12": "1 O at 1.23 to 1.35 Å and 2 C at 1.40 to 1.47 Å", "C7": "2 C at 1.38 and 1.39 Å (122° apart) and 1 Cl at 1.74 Å", "H1, H2, H3, H4, H5, H6, H7, H8, H9, H10, H11, H12 and H13": "1 C at 1.08 to 1.09 Å", "O1": "1 C at 1.23 Å", "O2": "2 C at 1.35 and 1.43 Å (118° apart)", "Cl": "1 C at 1.74 Å"}, "lowest_mixture_of_other_formulas": [{"formula": "C", "share_of_atoms": 0.438}, {"formula": "CH4", "space_group": "I-43m", "share_of_atoms": 0.312, "formation_energy_eV_per_atom": -0.258, "structure_is_from": "the Materials Project"}, {"formula": "(H3O)Cl·2H2O", "space_group": "Cc", "share_of_atoms": 0.172, "formation_energy_eV_per_atom": -1.036, "structure_is_from": "the Materials Project"}, {"formula": "(H3O)Cl", "space_group": "R3m", "share_of_atoms": 0.078, "formation_energy_eV_per_atom": -0.969, "structure_is_from": "the Materials Project"}], "energy_above_that_mixture_meV_per_atom": 221}, "structure": {"cell": {"a": 10.246, "b": 3.765, "c": 16.68, "beta": 107.15}, "sites": [["C", "2a", 0.0057, 0.0103, 0.2502], ["C", "2a", 0.1087, 1, 0.4063], ["C", "2a", 0.1159, 0.3663, 0.7537], ["C", "2a", 0.114, 0.0968, 0.3261], ["C", "2a", 0.1312, 0.5619, 0.0683], ["C", "2a", 0.2153, 0.2716, 0.8346], ["C", "2a", 0.2186, 0.0763, 0.4752], ["C", "2a", 0.2305, 0.271, 0.3184], ["C", "2a", 0.3348, 0.2488, 0.4681], ["C", "2a", 0.3395, 0.3446, 0.3886], ["C", "2a", 0.3592, 0.2257, 0.8367], ["C", "2a", 0.3613, 0.6917, 0.1461], ["C", "2a", 0.4104, 0.3483, 0.7724], ["C", "2a", 0.4106, 0.5551, 0.0826], ["C", "2a", 0.4509, 0.0756, 0.9079], ["C", "2a", 0.4519, 0.8315, 0.2192], ["H", "2a", 0.027, 0.0673, 0.1913], ["H", "2a", 0.0219, 0.8583, 0.415], ["H", "2a", 0.0314, 0.6076, 0.0772], ["H", "2a", 0.1435, 0.3144, 0.6969], ["H", "2a", 0.1395, 0.6965, 0.012], ["H", "2a", 0.1488, 0.2785, 0.0626], ["H", "2a", 0.234, 0.3497, 0.2566], ["H", "2a", 0.3434, 0.4695, 0.7165], ["H", "2a", 0.3419, 0.4386, 0.0265], ["H", "2a", 0.4185, 0.3091, 0.5235], ["H", "2a", 0.4292, 0.4776, 0.3812], ["H", "2a", 0.4111, 0.9752, 0.9569], ["H", "2a", 0.4111, 0.9346, 0.2675], ["O", "2a", 0.1795, 0.234, 0.8986], ["O", "2a", 0.2278, 0.7025, 0.1421], ["Cl", "2a", 0.2139, 0.9402, 0.5742]], "relaxed_in": "r²SCAN+rVV10", "before_relaxation": {"source": "a measured one from the Crystallography Open Database", "space_group": "P2_1", "cell": {"a": 10.342, "b": 3.894, "c": 16.915, "beta": 107.58}, "sites": [["C", "2a", 0.0053, 0, 0.2522], ["C", "2a", 0.1103, 0.9919, 0.407], ["C", "2a", 0.1139, 0.3636, 0.7524], ["C", "2a", 0.1148, 0.0868, 0.3279], ["C", "2a", 0.1355, 0.5448, 0.072], ["C", "2a", 0.2147, 0.2756, 0.8331], ["C", "2a", 0.2183, 0.0727, 0.4753], ["C", "2a", 0.2284, 0.2606, 0.3205], ["C", "2a", 0.332, 0.2442, 0.4685], ["C", "2a", 0.3361, 0.3383, 0.3905], ["C", "2a", 0.3589, 0.2328, 0.8361], ["C", "2a", 0.3649, 0.6884, 0.1471], ["C", "2a", 0.4093, 0.3521, 0.7731], ["C", "2a", 0.4135, 0.5606, 0.0844], ["C", "2a", 0.4493, 0.0851, 0.9062], ["C", "2a", 0.4538, 0.8304, 0.2185], ["H", "2a", 0.022, 0.0468, 0.201], ["H", "2a", 0.0338, 0.8735, 0.4135], ["H", "2a", 0.0439, 0.5645, 0.0771], ["H", "2a", 0.1357, 0.3207, 0.7026], ["H", "2a", 0.1402, 0.6697, 0.0227], ["H", "2a", 0.157, 0.3022, 0.067], ["H", "2a", 0.2323, 0.3268, 0.2672], ["H", "2a", 0.349, 0.4486, 0.7242], ["H", "2a", 0.3535, 0.4585, 0.0363], ["H", "2a", 0.4054, 0.296, 0.5164], ["H", "2a", 0.413, 0.4567, 0.3846], ["H", "2a", 0.4158, 0.9989, 0.9488], ["H", "2a", 0.4203, 0.9125, 0.2615], ["O", "2a", 0.1794, 0.2392, 0.8954], ["O", "2a", 0.2312, 0.688, 0.1441], ["Cl", "2a", 0.2139, 0.9436, 0.5734]]}}, "measured": ["Measured at 173 K: a = 10.342 Å, b = 3.894 Å, c = 16.915 Å and β = 107.58° (Ahmad et al., Acta Crystallographica E, 2010; COD 2226221). The relaxed volume is 5.3% smaller. In the measured cell, the relaxed fractional coordinates put every atom but H within 0.09 Å of its measured place, and every H within 0.21 Å. A measured place of H is often rough, above all where it was found with X-rays, which hardly see H and put it too near the atom that it is bonded to."], "notes_on_the_results": {"notes": ["DFT reaches this structure both by itself and after a learned potential has taken the relaxation's first steps. No distortion of lower symmetry was looked for, except any that an order of spins or orbitals brings, so the crystal may be unstable against one.", "Its volume ends 5% smaller than in the measured structure from which it began. The calculation leaves out thermal and zero-point expansion.", "The strongest bonds, judged by their lengths, form separate C₁₆H₁₃O₂Cl groups, and the shortest contact between those is H–H at 2.25 Å. Between atoms other than H it is C–O at 3.26 Å.", "No moments survive from a start with parallel spins.", "The band gap is indirect, from the zone-boundary point k = (0.5, 0, 0) to the zone-boundary point k = (0, 0.5, 0). The least direct gap lies at the zone-boundary point k = (0, 0, 0.5). Here k is in the reciprocal axes of the conventional cell."]}, "run_times": {"relaxation_and_ground_state": ["The learned potential PET-MAD, first guess at the structure, which DFT may not use (64 atoms): 64 s on 4 vCPUs (AMD EPYC).", "r²SCAN+rVV10 single point, 2 runs (64 atoms, 18 k-points, spin-polarised): 15 to 17 s each on 16 vCPUs (AMD EPYC).", "r²SCAN+rVV10 relaxation, 5 runs (64 atoms): from 8 s (16 k-points, 2 steps) to 44 s (60 k-points, 2 steps) on 16 vCPUs, summing to 2.1 min.", "r²SCAN+rVV10 single point with band energies, 3 runs (64 atoms, 16 k-points): from 8 s (bands at 10 k-points) to 19 s (bands at 50 k-points) on 16 vCPUs (AMD EPYC), summing to 44 s.", "Together these used 58 vCPU-minutes."]}}